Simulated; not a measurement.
{"formula": "Ca8Cu2In", "space_group": "C2/m", "property": "relaxed structure and formation energy", "method": {"name": "r²SCAN", "program": "dft", "known_error": "On alloys and other crystals with few anions or none in our tests, it missed measured formation enthalpies by 0.05 eV per atom and volumes by 1.5% on average. Its competing phases and elements may have used any of our builds. Put on one zero, their energies agreed within 0.13 meV per atom in nine of ten, but about one magnetic run in fifty ended in another state."}, "notes": ["A learned potential took the relaxation's first steps, and DFT finished it. No distortion of lower symmetry was looked for, except any that an order of spins or orbitals brings, so the crystal may be unstable against one.", "The hull is built from a list of measured and predicted phases of these elements, in the same method. Most of those were relaxed by a learned potential and then loosely by DFT, which in a few left the potential's cell as it was.", "In our tests the cohesive energies of 22 transition metals missed by 0.4 eV per atom on average, and a compound carries its elements' errors in proportion.", "The states at the Fermi level are averaged over about 0.1 eV.", "A label such as Ca1 counts that element's sites, in the structure's order.", "The formation energy is relative to fcc Ca, fcc Cu and tetragonal In.", "Our list of phases has no other structure of this formula, so none was compared."], "caution": "Some of these results are doubtful; see the notes after them.", "structure": {"cell": {"a": 9.323, "b": 13.698, "c": 5.672, "beta": 104.23}, "sites": [["Ca", "4g", 0, 0.2428, 0], ["Ca", "4i", 0.3748, 0, 0.1918], ["Ca", "8j", 0.1939, 0.1301, 0.5843], ["Cu", "4h", 0, 0.3169, 0.5], ["In", "2a", 0, 0, 0]], "relaxed_in": "r²SCAN", "before_relaxation": {"source": "a calculated one from the Alexandria database", "space_group": "C2/m", "cell": {"a": 9.326, "b": 13.743, "c": 5.726, "beta": 104.61}, "sites": [["Ca", "4g", 0, 0.2427, 0], ["Ca", "4i", 0.3759, 0, 0.1918], ["Ca", "8j", 0.195, 0.1298, 0.5842], ["Cu", "4h", 0, 0.3166, 0.5], ["In", "2a", 0, 0, 0]]}}, "values": {"formation_energy_eV_per_atom": -0.104, "energy_above_hull_meV_per_atom": 83, "cohesive_energy_eV_per_atom": 2.54, "band_gap_eV": 0.0, "states_at_fermi_level_per_eV_per_atom": 0.6, "unenhanced_sommerfeld_coefficient_mJ_per_K2_per_mol_of_atoms": 1.42, "density_g_per_cm3": 2.66, "volume_Å3_per_atom": 31.92, "magnetic_order": "none", "dimensions_of_bonding": 3, "is_polar": false, "nearest_neighbours_Å": {"Ca–Cu": 3.01, "Ca–In": 3.33}, "neighbours": {"Ca1": "2 Cu at 3.01 Å (141° apart), 1 In at 3.33 Å and 8 Ca at 3.65 to 3.95 Å", "Ca2": "2 Cu at 3.12 Å, 1 In at 3.39 Å and 8 Ca at 3.56 to 3.95 Å", "Ca3": "2 Cu at 3.09 and 3.10 Å (108° apart), 8 Ca at 3.51 to 3.88 Å and 2 In at 3.76 and 3.81 Å", "Cu": "8 Ca at 3.01 to 3.12 Å [square antiprism]", "In": "12 Ca at 3.33 to 3.81 Å [cuboctahedron]"}, "lowest_mixture_of_other_formulas": [{"formula": "Ca2Cu", "space_group": "Pnma", "share_of_atoms": 0.545, "formation_energy_eV_per_atom": -0.084, "structure_is_from": "the Materials Project"}, {"formula": "Ca8In3", "space_group": "P-1", "share_of_atoms": 0.333, "formation_energy_eV_per_atom": -0.423, "structure_is_from": "the Materials Project"}, {"formula": "Ca", "share_of_atoms": 0.121}], "energy_above_that_mixture_meV_per_atom": 83}, "notes_on_the_results": {"notes": ["In a separate calculation of its elastic constants at 0 K, a strain lowered the structure's energy, so it came out mechanically unstable. These values are for it undistorted.", "No moments survive from a start with parallel spins."]}, "run_times": {"relaxation_and_ground_state": ["The learned potential PET-MAD, first guess at the structure, which DFT may not use (11 atoms): 12 s on 4 vCPUs (Intel Xeon).", "r²SCAN single point, 2 runs (11 atoms): 14 s (96 k-points, light settings) and 53 s (30 k-points, spin-polarised) on 4 vCPUs (AMD EPYC).", "r²SCAN single point, 2 runs (11 atoms): 16 s (288 k-points) and 18 s (96 k-points, spin-polarised, light settings) on 16 vCPUs (AMD EPYC).", "r²SCAN relaxation (11 atoms, 135 k-points, 4 steps): 15 s on 16 vCPUs (AMD EPYC).", "r²SCAN single point with band energies (11 atoms, 144 k-points, bands at 219 k-points): 16 s on 16 vCPUs (AMD EPYC).", "Together these used 23 vCPU-minutes."]}}